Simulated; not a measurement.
{"formula": "CoTiV4O12", "space_group": "C2", "property": "magnetic ground state among collinear orders", "method": {"name": "r²SCAN+U (U = 2.3 eV on Co, 1.4 eV on Ti and 1 eV on V)", "program": "dft", "known_error": "On oxides and halides with a U in our tests, it told rightly whether a magnet has a net moment or is an antiferromagnet in 158 of 184, missed measured ordered moments by 0.3 μB on average, and gave an order to 10 of 11 that really have none. Its competing phases and elements may have used any of our builds. Put on one zero, their energies agreed within 0.13 meV per atom in nine of ten, but about one magnetic run in fifty ended in another state."}, "notes": ["The moments are spins alone, and a site's is that within a sphere whose radius is about 0.4 of its atom's shortest bond.", "A label such as V1 counts that element's sites, in the structure's order.", "In our tests on oxides, the gap in r²SCAN with a U missed measured ones by 0.5 eV on average, and was about as often too wide as too narrow."], "caution": "Some of these results are doubtful; see the notes after them.", "structure": {"cell": {"a": 10.45, "b": 8.943, "c": 5.51, "beta": 109.31}, "sites": [["Co", "2a", 0, -0.0037, 0], ["Ti", "2b", 0, 0.1627, 0.5], ["V", "4c", 0.2137, 0.6853, 0.0438], ["V", "4c", 0.2193, 0.4776, 0.5703], ["O", "4c", 0.1023, 0.019, 0.3913], ["O", "4c", 0.1117, 0.1629, 0.869], ["O", "4c", 0.1284, 0.3209, 0.4683], ["O", "4c", 0.1471, 0.6183, 0.7357], ["O", "4c", 0.16, 0.5848, 0.25], ["O", "4c", 0.177, 0.8722, 0.0672]], "relaxed_in": "r²SCAN+U (U = 2.3 eV on Co, 1.4 eV on Ti and 1 eV on V)", "starting_structure": "a calculated one from the Alexandria database"}, "values": {"magnetic_order": "ferrimagnetic", "kind_of_order_is_decided_in_this_method": false, "net_moment_μB_per_formula_unit": 1.0, "magnetisation_T": 0.048, "site_moments_μB": {"Co": 2.6, "V1": -0.05, "V2": -0.69, "O1": 0.05, "O3": 0.07}, "list_of_orders": [{"order": "the ground state's order (spins opposed in all of the Co–V2 pairs at 3.10 Å, none of the V2–V2 pairs at 4.39 Å and none at 4.62 Å)", "energy_meV_per_magnetic_atom": -2.7}, {"order": "spins opposed in all of the Co–V2 pairs at 3.10 Å, all of the V2–V2 pairs at 4.39 Å and all at 4.62 Å", "energy_meV_per_magnetic_atom": -1.7}, {"order": "spins opposed in all of the Co–V2 pairs at 3.10 Å, all of the V2–V2 pairs at 4.39 Å and half at 4.62 Å", "energy_meV_per_magnetic_atom": -1.6}, {"order": "parallel spins", "energy_meV_per_magnetic_atom": 0}]}, "ground_state": {"method": "r²SCAN+U", "program": "dft", "energy_above_hull_meV_per_atom": 59}, "notes_on_the_results": {"notes": ["By their coarse meshes of k-points, the list's energies can be several meV off.", "The magnetic order is undecided, since the lowest states are too close to rank with confidence. One of them has opposed spins and no net moment, and the values are for another. Spins are opposed in all of the Co–V2 pairs at 3.11 Å and in none of the V2–V2 pairs at 4.39 Å.", "This is the lowest state found from 13 collinear starts. The list's distances and energies, per magnetic atom, are from rougher runs with fewer k-points, on the structure relaxed from parallel spins. With the two compared states relaxed and with the full k-points, this state lies 2.9 meV per magnetic atom below parallel spins. The list leaves out further states, from −0.9 up. The atoms that count as magnetic here are all of the Co and half of the V.", "The electrons with a U may settle in several states, and this is the lowest that a search found in this cell."]}}